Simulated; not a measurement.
{"material": "amorphous SiO₂/largely crystalline HfO₂ with an oxide layer of 75% Nd and 25% In", "family": "dipole layers between amorphous silica and largely crystalline hafnia", "design": {"dopant": "In", "codopant": "Nd", "share": 75}, "added_cations_1e14_per_cm2": {"In": 1.81, "Nd": 5.44}, "method": "Learned potentials made this structure. NEP89 quenched the two films, and PET-MAD relaxed them, and then, with every mass set to 25 u, melted the middle of the stack at 5000 K, held it at 3200 K for 4.5 ps, cooled it to 1400 K in 9 ps and then to 100 K, and relaxed it. r²SCAN in our DFT code at 500 eV (PAW, Γ point, dipole correction) then relaxed it for up to 12 steps, towards 0.12 eV/Å. Atoms tagged 0 stayed where the potentials put them, and those tagged 2 moved as one body. The undoped stacks' and crystalline oxides' values were calculated beforehand in our DFT code, with the same PAW files. A threshold shift is the vacuum step of a blank, which is the same stack with a layer of HfO₂, less this stack's. The learned potential is poor for open 4f shells, so it melted La in place of Nd, and only the DFT relaxation tells the two apart. There Nd is trivalent, with its 4f electrons held in the core, so their levels are left out of the gap.", "check_against_measurements": "This method missed its check: for six elements, differences between mean shifts were 0.32 V off, where 0.25 was allowed and predicting no change gives 0.44. That supports a large change's direction, and not its size. The other quantities are unchecked. No measured shift was compared for In. No measured shift was compared for Nd.", "limits": "There is no silicon channel, gate metal or fixed charge, and the layer was put at the interface by hand. The potentials have no explicit long-range electrostatics. PET-MAD's energies favour large dipoles more than r²SCAN's do, so it probably exaggerates differences between layers. The slab's free faces can set its gap. The melt's height is fixed by an assumed volume for each oxide, which the added thickness mostly repeats.", "note": "This is one small glass. Its step scatters from glass to glass by 0.6 to 1.2 V, depending on the layer, so only the mean of many is a prediction. A state's shares are as our DFT code divides it among the atoms, and another division would give other shares.", "caution": "Some of these results are doubtful; see the notes after them.", "zero_of_the_shifts": "The blank only adds HfO₂ to HfO₂, which should shift nothing, yet its vacuum step lies 0.26 ± 0.05 V from that of the stack with no layer, for an unknown cause. So the zero of these shifts is unsure by about that much, and those from the blank were mostly more negative than the measured ones.", "threshold_shift_of_all_cells_V": {"mean": -0.506, "standard_error": 0.07, "cells": 128, "mean_from_the_stack_with_no_layer": -0.242}, "r2SCAN": {"vacuum_step_hafnia_less_silica_eV": -0.711, "slab_gap_eV": 2.795, "highest_filled_state_shares": {"O": 0.94, "Si": 0.0, "Hf": 0.03, "Nd": 0.02, "In": 0.0}, "lowest_empty_state_shares": {"O": 0.54, "Si": 0.04, "Hf": 0.01, "Nd": 0.06, "In": 0.36}, "threshold_shift_V": -0.75, "largest_force_left_eV_per_angstrom": 0.19, "dopants": {"In": {"effective_coordination_number": 3.99, "oxygen_bond_angstrom": 2.074, "share_of_its_oxygens_on_Si": 0.57, "share_of_its_oxygens_on_Hf": 0.43}, "Nd": {"effective_coordination_number": 5.4, "oxygen_bond_angstrom": 2.389, "share_of_its_oxygens_on_Si": 0.2, "share_of_its_oxygens_on_Hf": 0.8}}, "Si_O_Si_bridges": 44, "oxygens_on_one_Si": 8, "O_O_bonds": 0}, "structure_from_the_learned_potentials": {"cell_angstrom": [10.5, 10.5, 29.0], "elements": "O Si O O O O O O O O O O O Si Si Si O O Si Si O O O O Si Si O Si Si O Si O Si O O O O Si O Si Si O O O Si O O O O O Si O O O O O O O Si O Si O Si O O Si Si Si Si O O O Hf O O Hf Hf O O O O O O O O O O O O Hf O O O Hf O Hf O O O O O O Hf O Hf O O Hf Hf Hf O O Hf O O O Hf Hf O O O O Hf O Hf Hf O Hf O Hf O Hf O O Hf Hf O O O Hf O O O Hf O O O Nd O Nd O O In Nd O O O O O Nd In Nd Nd O", "tags": "01100111000100001100110111110001100100111000001010010110000111100011001111121122222111212221111211212221112211212222112211212122112221122211121211111111111111111111", "positions_angstrom": [[9.02, 7.674, 5.899], [8.542, 7.511, 11.974], [1.104, 6.292, 10.692], [6.569, 7.898, 8.508], [5.704, 0.952, 7.55], [1.797, 6.101, 13.414], [5.748, 5.989, 10.26], [2.672, 1.864, 9.307], [7.184, 9.766, 5.961], [5.627, 4.313, 5.333], [6.888, 3.154, 7.217], [1.216, 3.061, 11.024], [9.786, 10.264, 5.858], [10.114, 6.482, 6.237], [3.222, 9.884, 6.179], [6.782, 3.162, 5.589], [9.808, 10.446, 11.799], [7.799, 6.071, 11.929], [4.653, 4.762, 6.598], [9.652, 3.538, 5.873], [5.342, 5.884, 12.94], [10.351, 4.713, 12.444], [3.261, 10.345, 7.731], [5.816, 2.729, 9.566], [6.289, 5.483, 11.731], [2.367, 6.324, 9.663], [1.88, 9.795, 9.952], [9.314, 1.245, 12.643], [9.175, 4.836, 8.495], [6.327, 1.685, 5.098], [5.993, 0.391, 6.026], [6.958, 10.092, 9.953], [3.072, 9.035, 10.768], [0.166, 2.249, 5.732], [3.303, 5.57, 6.174], [9.115, 2.517, 11.642], [5.41, 5.811, 7.564], [2.508, 6.942, 6.591], [5.874, 9.254, 12.345], [5.441, 2.721, 11.118], [7.722, 8.853, 9.223], [2.224, 7.022, 8.183], [3.272, 8.268, 6.098], [9.987, 6.098, 7.829], [8.67, 9.215, 6.389], [1.891, 0.118, 5.557], [8.477, 8.089, 10.46], [4.352, 3.371, 7.435], [4.37, 9.896, 10.362], [10.084, 5.055, 5.426], [0.534, 0.724, 6.261], [9.75, 4.351, 9.897], [1.067, 7.062, 5.879], [2.672, 9.158, 12.355], [6.354, 3.837, 11.832], [8.748, 9.251, 8.011], [8.274, 3.358, 5.017], [9.363, 3.619, 7.456], [5.638, 2.512, 8.023], [3.859, 3.073, 11.294], [5.788, 10.227, 11.077], [3.308, 7.45, 10.442], [10.208, 3.626, 11.241], [4.597, 10.316, 5.458], [0.81, 0.624, 7.89], [6.348, 6.304, 8.764], [2.621, 3.203, 10.237], [0.701, 6.097, 12.261], [2.168, 0.381, 8.78], [7.698, 5.417, 8.759], [5.77, 1.247, 11.67], [2.775, 4.723, 9.568], [0.23, 7.217, 18.068], [3.47, 4.924, 15.879], [7.304, 9.221, 20.071], [2.014, 0.803, 23.55], [2.029, 9.625, 19.79], [0.302, 6.106, 19.854], [3.764, 7.201, 23.982], [3.763, 10.008, 23.923], [7.262, 10.01, 23.93], [7.265, 1.952, 23.981], [3.764, 4.759, 23.928], [5.832, 1.36, 19.326], [7.204, 3.707, 20.277], [1.628, 5.63, 17.732], [9.004, 4.806, 21.974], [5.403, 0.715, 14.856], [9.013, 7.527, 22.166], [9.013, 0.805, 23.553], [5.512, 10.054, 21.969], [8.061, 9.363, 15.695], [8.772, 1.136, 18.609], [5.376, 9.978, 19.805], [0.235, 8.747, 20.379], [2.014, 6.053, 23.555], [9.468, 8.913, 18.071], [0.6, 0.62, 19.435], [9.003, 10.054, 21.968], [8.992, 3.723, 18.446], [7.262, 4.761, 23.936], [5.513, 4.805, 21.973], [5.515, 0.804, 23.554], [3.85, 3.611, 20.357], [5.499, 5.137, 19.711], [3.816, 8.789, 20.401], [3.764, 1.949, 23.98], [0.265, 3.39, 22.454], [0.117, 2.43, 18.654], [1.951, 4.851, 19.819], [2.011, 4.801, 21.972], [0.251, 2.589, 16.643], [3.766, 8.639, 22.451], [2.015, 2.275, 22.163], [5.514, 7.526, 22.169], [2.011, 10.05, 21.967], [6.657, 9.8, 14.171], [8.862, 5.198, 19.842], [0.262, 10.009, 23.92], [0.265, 7.201, 23.98], [1.942, 8.413, 18.236], [3.445, 0.431, 19.084], [0.264, 8.638, 22.45], [3.606, 5.978, 19.442], [7.264, 3.395, 22.457], [9.241, 9.975, 19.722], [7.265, 7.203, 23.983], [3.765, 3.39, 22.454], [0.23, 3.583, 20.353], [7.287, 2.566, 18.496], [0.266, 1.95, 23.979], [9.013, 6.056, 23.558], [5.516, 2.277, 22.168], [7.112, 6.269, 19.95], [3.563, 6.367, 17.289], [5.515, 6.054, 23.558], [9.014, 2.278, 22.166], [0.263, 4.76, 23.925], [0.501, 9.624, 14.874], [3.942, 2.334, 18.71], [3.911, 1.895, 16.758], [2.014, 7.524, 22.165], [2.06, 3.173, 18.597], [7.264, 8.644, 22.454], [3.179, 7.727, 15.942], [8.919, 6.319, 18.144], [0.076, 1.579, 13.665], [5.377, 2.946, 15.502], [10.457, 6.708, 15.994], [9.33, 0.952, 15.798], [5.504, 6.228, 17.758], [8.065, 0.931, 13.639], [9.589, 8.13, 14.828], [1.189, 4.648, 15.633], [10.122, 7.317, 12.499], [5.491, 3.673, 18.175], [5.414, 9.256, 17.964], [5.469, 8.535, 15.086], [8.102, 8.34, 13.296], [3.963, 9.947, 16.387], [0.954, 10.135, 12.95], [7.211, 7.798, 17.673], [3.893, 7.317, 13.763], [7.3, 2.322, 16.496]]}, "structure_after_r2SCAN": {"cell_angstrom": [10.5, 10.5, 29.0], "elements": "O Si O O O O O O O O O O O Si Si Si O O Si Si O O O O Si Si O Si Si O Si O Si O O O O Si O Si Si O O O Si O O O O O Si O O O O O O O Si O Si O Si O O Si Si Si Si O O O Hf O O Hf Hf O O O O O O O O O O O O Hf O O O Hf O Hf O O O O O O Hf O Hf O O Hf Hf Hf O O Hf O O O Hf Hf O O O O Hf O Hf Hf O Hf O Hf O Hf O O Hf Hf O O O Hf O O O Hf O O O Nd O Nd O O In Nd O O O O O Nd In Nd Nd O", "tags": "01100111000100001100110111110001100100111000001010010110000111100011001111121122222111212221111211212221112211212222112211212122112221122211121211111111111111111111", "positions_angstrom": [[9.02, 7.674, 5.899], [8.544, 7.54, 11.945], [1.134, 6.348, 10.658], [6.569, 7.898, 8.508], [5.704, 0.952, 7.55], [1.882, 6.259, 13.319], [5.766, 5.969, 10.285], [2.696, 1.862, 9.297], [7.184, 9.766, 5.961], [5.627, 4.313, 5.333], [6.888, 3.154, 7.217], [1.274, 3.12, 10.992], [9.786, 10.264, 5.858], [10.114, 6.482, 6.237], [3.222, 9.884, 6.179], [6.782, 3.162, 5.589], [9.958, 10.477, 11.666], [7.78, 6.102, 11.983], [4.653, 4.762, 6.598], [9.652, 3.538, 5.873], [5.366, 5.797, 13.055], [10.411, 4.774, 12.414], [3.261, 10.345, 7.731], [5.854, 2.784, 9.553], [6.282, 5.489, 11.786], [2.404, 6.342, 9.661], [1.874, 9.779, 9.926], [9.434, 1.311, 12.419], [9.175, 4.836, 8.495], [6.327, 1.685, 5.098], [5.993, 0.391, 6.026], [6.985, 10.097, 9.904], [3.096, 9.05, 10.724], [0.166, 2.249, 5.732], [3.303, 5.57, 6.174], [9.16, 2.57, 11.424], [5.41, 5.811, 7.564], [2.508, 6.942, 6.591], [5.809, 9.24, 12.233], [5.476, 2.718, 11.1], [7.734, 8.84, 9.208], [2.224, 7.022, 8.183], [3.272, 8.268, 6.098], [9.987, 6.098, 7.829], [8.67, 9.215, 6.389], [1.891, 0.118, 5.557], [8.479, 8.043, 10.408], [4.352, 3.371, 7.435], [4.364, 9.922, 10.228], [10.084, 5.055, 5.426], [0.534, 0.724, 6.261], [9.839, 4.46, 9.873], [1.067, 7.062, 5.879], [2.747, 9.23, 12.31], [6.356, 3.818, 11.891], [8.748, 9.251, 8.011], [8.274, 3.358, 5.017], [9.363, 3.619, 7.456], [5.638, 2.512, 8.023], [3.897, 3.07, 11.274], [5.768, 10.212, 10.966], [3.361, 7.468, 10.414], [10.276, 3.7, 11.204], [4.597, 10.316, 5.458], [0.81, 0.624, 7.89], [6.348, 6.304, 8.764], [2.665, 3.225, 10.207], [0.728, 6.179, 12.228], [2.168, 0.381, 8.78], [7.698, 5.417, 8.759], [5.797, 1.224, 11.583], [2.834, 4.747, 9.549], [0.282, 7.986, 17.765], [3.624, 6.068, 15.607], [7.334, 10.025, 19.492], [2.068, 1.53, 23.055], [2.092, 10.458, 19.329], [0.327, 6.82, 19.465], [3.817, 7.929, 23.486], [3.817, 10.736, 23.427], [7.316, 10.738, 23.435], [7.318, 2.679, 23.485], [3.817, 5.486, 23.432], [5.857, 2.121, 18.631], [7.272, 4.415, 19.764], [1.8, 6.524, 17.466], [9.057, 5.533, 21.479], [5.504, 1.17, 14.461], [9.066, 8.254, 21.671], [9.066, 1.532, 23.057], [5.566, 10.781, 21.473], [8.031, 9.772, 15.472], [8.813, 1.905, 18.111], [5.408, 10.812, 19.319], [0.297, 9.478, 19.854], [2.067, 6.781, 23.059], [9.609, 9.768, 17.559], [0.622, 1.406, 19.038], [9.056, 10.782, 21.473], [9.074, 4.518, 17.911], [7.315, 5.489, 23.44], [5.566, 5.533, 21.478], [5.568, 1.531, 23.059], [3.87, 4.295, 19.804], [5.538, 5.895, 19.241], [3.854, 9.649, 19.935], [3.817, 2.677, 23.485], [0.318, 4.117, 21.959], [0.142, 3.165, 18.163], [2.029, 5.592, 19.358], [2.065, 5.528, 21.477], [0.31, 3.088, 16.183], [3.819, 9.367, 21.956], [2.068, 3.002, 21.667], [5.567, 8.254, 21.674], [2.064, 10.777, 21.472], [6.675, 10.096, 13.939], [8.891, 5.934, 19.387], [0.315, 10.736, 23.425], [0.318, 7.929, 23.485], [2.1, 9.13, 17.868], [3.446, 1.255, 18.461], [0.318, 9.366, 21.955], [3.665, 6.791, 19.203], [7.317, 4.122, 21.962], [9.308, 10.757, 19.232], [7.319, 7.93, 23.487], [3.818, 4.118, 21.959], [0.336, 4.291, 19.866], [7.346, 3.364, 17.911], [0.319, 2.678, 23.484], [9.066, 6.783, 23.062], [5.57, 3.004, 21.673], [7.159, 6.997, 19.59], [3.578, 7.516, 17.084], [5.568, 6.782, 23.063], [9.067, 3.006, 21.671], [0.316, 5.487, 23.43], [0.39, 9.998, 14.774], [3.992, 3.162, 18.044], [3.884, 2.765, 16.073], [2.067, 8.251, 21.669], [2.082, 4.029, 17.931], [7.317, 9.371, 21.959], [3.076, 8.713, 15.528], [8.943, 7.19, 17.793], [0.202, 1.756, 13.386], [5.582, 3.523, 14.82], [10.597, 7.154, 15.772], [9.414, 1.339, 15.519], [5.498, 7.059, 17.506], [8.188, 1.076, 13.424], [9.538, 8.466, 14.692], [1.462, 5.228, 15.567], [10.111, 7.357, 12.453], [5.58, 4.459, 17.608], [5.254, 9.873, 17.603], [5.56, 8.901, 14.991], [8.081, 8.499, 13.158], [4.014, 10.742, 15.97], [1.091, 10.309, 12.905], [7.169, 8.573, 17.379], [3.997, 7.556, 13.785], [7.422, 2.997, 15.928]]}, "notes_on_the_results": {"known_limit": "Where our DFT code holds a lanthanide's 4f shell in the core, it uses pslibrary's PAW files with an added f projector. That projector was set by agreement with VASP, so a repeat in VASP isn't wholly independent. "}, "run_times": ["melt and quench of 2 cells with the learned potential PET-MAD, 64 runs (164 atoms): 2,383 to 6,488 s each on 4 vCPUs (AMD EPYC, Intel Xeon).", "r²SCAN relaxation in our DFT code, 128 runs (164 atoms): 178 to 1,226 s each on 16 vCPUs (AMD EPYC, Intel Xeon).", "HSE06 single point in our DFT code, 4 runs (164 atoms): 500 to 1,017 s each on 16 vCPUs (AMD EPYC, Intel Xeon)."]}